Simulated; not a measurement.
{"subject": "A step of wet etching: the Si–N bond of SiF₃–N(CH₃)₂, attacked in water by HF, with 3 further water molecules", "context": "The cluster is a free molecule that stands for one site of SiCN, with no lattice to hold it. The etchant is met in dilute HF. Clusters and etchants are crossed systematically, so this needn't be a workable etch, and one step's rate isn't a film's etch rate.", "cluster_smiles": "C[N:2](C)[Si:1](F)(F)F", "etchant_smiles": "[FH:3]", "numbered_atoms": "1 is the centre, 2 leaves it, and 3 or an atom like it attacks. Protons on N, O, S and halogens are free to move, so the names are of the starting forms.", "total_charge": 0, "method": {"search": "A learned potential (OrbMol-v2), with a correction for the solvent that we fitted to DFT, searched at random for the complexes, intermediates and saddles, with protons passing directly or by way of the other molecules. It kept only paths on which the named etchant breaks the named bond, though a water may bind the centre too, and which leave the cluster's other bonds whole. So an attack by another of the molecules, on another bond or on a capping group may be faster. Most of that search ran on a quicker network that we taught to copy the potential, which then refined the lowest. All structures are closed shells, so no path by way of radicals, or of the solid's own electrons and holes, was searched.", "structures_and_vibrations": "B3LYP-D4 in PySCF, in a C-PCM continuum of water with SMD's radii (but at least 2 Å for metals), then converged the lowest candidates, followed each saddle downhill to both its ends by relaxations in short steps, and gave the vibrations, by differences of its forces. Its basis is def2-SVP on H to F, and def2-TZVP on heavier atoms without the main groups' f functions, with diffuse functions on N, chalcogens and halogens. Every structure, vibration and energy here is from DFT or beyond. ", "energies": "Final energies are single points by PySCF, in the def2-TZVPD basis with density fitting, in SMD's continuum of water at 25 °C, with SMD18's radii for Br and I and at least 2 Å for each metal. Elements past Kr have def2's scalar-relativistic core potentials, and there is no other relativity, no spin–orbit coupling and no counterpoise correction. The second continuum is C-PCM, with 1.2 times the van der Waals radii (1.32 Å for H, and at least 2.4 Å for metals) and no surface tensions. The values in a vacuum are on the same structures. There most ions with two or more negative charges don't bind their last electrons, which only the basis holds in. CCSD(T) is a composite estimate of its basis limit in a vacuum, with ωB97M-V's solvation energy added: Hartree–Fock in quadruple zeta, MP2's correlation extrapolated from triple and quadruple zeta (both by PySCF), and Psi4's DLPNO-CCSD(T) less its local MP2 in triple zeta, with its normal cut-offs, but for a tight one on pairs and looser ones on triples. The bases are jun-cc-pV(n+d)Z for H, B to F and Al to Cl, cc-pwCVnZ for the d block, and aug-cc-pwCVnZ less its highest diffuse shell for the heavier p block, with core potentials from Cu on. The d block's outer cores and the heavier p block's d shells are correlated, and other cores are frozen. On 14 small reactions of ours, the local approximation was 0.014 eV (0.6% of their mean size) from canonical CCSD(T) on average, and at most 0.04 eV (3%), and bound every complex a little too weakly.", "charges_and_bond_orders": "Charges, Wiberg's bond orders (both in intrinsic atomic orbitals) and frontier levels are ωB97M-V's in SMD. Atoms are numbered by their lines in that point's own structure, and angles are in degrees.", "free_energies": "A free energy adds to each method's energy the zero-point and thermal terms of a rigid rotor and harmonic oscillator, with Grimme's free-rotor entropy for soft modes, at 1 mol/L. Each state is the lowest arrangement that was found for it, with no symmetry number or entropy of conformers, so values are for one bond. Changes of conformer and of hydrogen bonds, the moves of protons away from an intermediate's centre or within the reactants' and products' complexes, and a metal's uptake of water are all taken to be fast.", "barriers_and_rates": "The barrier is the largest rise in free energy along the path, from the separate reactants, their complex, or any intermediate that is reached before that rise's top. B3LYP-D4, with estimated thermal terms, judges which minima off the path are so reached. But where such a minimum seemed deep enough to raise the barrier, and its way in lay within about 30 kJ/mol of that top, ωB97M-V at 25 °C settles it for all methods. Every method's barrier is along the path that is lowest by ωB97M-V, which needn't be its own lowest. Rates are Eyring's, with no tunnelling or recrossing. The continuum is that of pure water at 25 °C at every temperature, which is a rough stand-in for a hot or concentrated bath, and its own entropy is counted in the energy. Bringing molecules together costs a gas's entropy here, so a barrier from the separate reactants probably grows too fast with temperature, by roughly 15 kJ/mol in 100 K, and these rates give no reliable activation energy."}, "known_errors": "These calculations missed their check against measurements, in every method. On 31 measured rates of molecules in water, ωB97M-V's barriers are 13 kJ/mol (17%) off on average, which is over a hundredfold in rate. It orders 49 of 53 clearly different pairs of molecules' rates rightly, but its differences are about as far off as the measured ones are large. Against 19 etch rates of Si, Ge and their compounds, each taken as one site's barrier, it's 27 kJ/mol (30%) off, and orders only 16 of 21 clear pairs rightly, so it doesn't predict selectivities. Its 22 activation energies are 30 kJ/mol (51%) too low on average. No molecule tested an oxidation, fluoride's attack on Si, or any bond of Si or Ge but Si–O, and nothing tested HfO₂, ZrO₂, a low-k film or any III–V compound but AlN. For Si–N bonds, ωB97M-V's barriers are 38 kJ/mol (40%) too low on average against six etch rates of silicon nitride, and they wrongly make it faster than silica in dilute HF. In our own tests, three new searches in place of the one, with an earlier and less thorough way of following them up, moved 102 barriers by 4 kJ/mol (6%) on average, 13 of them by over 10, and by at most 26. Converging and vibrating the structures again in a triple-zeta basis on every atom moved 21 smaller cases' barriers by 1.2 kJ/mol (1.4%) on average, and by at most 4. The forces leave out the grid's response. Adding it, on a finer grid, moved 34 structures' free energies by 0.3 kJ/mol on average (0.4% of a typical barrier), and by at most 3.", "separate_reactants": {"about": "The zero of every level is the cluster alone at 1 mol/L, and the etchant together with its waters at 1 mol/L, each in the continuum.", "cluster": {"centre": "Si4", "centre's_charge": 2.07, "centre's_neighbours": [{"atoms": "Si4–N2", "group": "N(C)(C), which leaves", "length_ang": 1.66, "bond_order": 0.86, "charge": -0.74, "hydrogen_bonds_accepted": 0}, {"atoms": "Si4–F5", "group": "F", "length_ang": 1.602, "bond_order": 0.64, "charge": -0.58, "hydrogen_bonds_accepted": 0, "angle_from_the_leaving_atom": 117}, {"atoms": "Si4–F6", "group": "F", "length_ang": 1.594, "bond_order": 0.65, "charge": -0.57, "hydrogen_bonds_accepted": 0, "angle_from_the_leaving_atom": 112}, {"atoms": "Si4–F7", "group": "F", "length_ang": 1.594, "bond_order": 0.65, "charge": -0.57, "hydrogen_bonds_accepted": 0, "angle_from_the_leaving_atom": 112}], "highest_filled_eV": -9.391, "lowest_empty_eV": 0.84}, "etchant_with_its_waters": {"molecules": "HF + 3 H₂O", "highest_filled_eV": -11.694}}, "mechanism": "associative: the centre takes a new group, and the bond breaks afterwards", "lowest_path_found": [{"point": "the reactants' complex", "molecules": "SiC₂H₆NF₃ + HF + 3 H₂O", "free_energy_at_25_C_kJ_per_mol": {"ωB97M-V": 31.1, "PBE0-D3(BJ)": 29.3, "r²SCAN-D4": 26.4, "LC-ωPBE-D3(BJ)": 31.9, "CCSD(T)": 33.1, "ωB97M-V in C-PCM": 36.0}, "energy_without_thermal_terms_by_ωB97M-V_kJ_per_mol": -20.3, "centre": "Si4", "centre's_charge": 2.07, "centre's_neighbours": [{"atoms": "Si4–N2", "group": "N(C)(C), which leaves", "length_ang": 1.678, "bond_order": 0.81, "charge": -0.73, "hydrogen_bonds_accepted": 1}, {"atoms": "Si4–F5", "group": "F", "length_ang": 1.589, "bond_order": 0.66, "charge": -0.56, "hydrogen_bonds_accepted": 0, "angle_from_the_leaving_atom": 111}, {"atoms": "Si4–F6", "group": "F", "length_ang": 1.596, "bond_order": 0.66, "charge": -0.57, "hydrogen_bonds_accepted": 0, "angle_from_the_leaving_atom": 117}, {"atoms": "Si4–F7", "group": "F", "length_ang": 1.59, "bond_order": 0.66, "charge": -0.56, "hydrogen_bonds_accepted": 0, "angle_from_the_leaving_atom": 111}], "imaginary_modes_counted_as_real_per_cm": ["18i"]}, {"point": "saddle 1", "what": "Between the two ends of its descents, Si4–F8 forms and H18 moves from F8 to O9.", "unstable_mode_per_cm": "189i", "that_mode_mostly_changes": ["Si4–F8", "O9–H18", "F8–H18"], "free_energy_at_25_C_kJ_per_mol": {"ωB97M-V": 47.0, "PBE0-D3(BJ)": 51.3, "r²SCAN-D4": 41.2, "LC-ωPBE-D3(BJ)": 51.3, "CCSD(T)": 55.0, "ωB97M-V in C-PCM": 52.9}, "energy_without_thermal_terms_by_ωB97M-V_kJ_per_mol": -4.1, "centre": "Si4", "centre's_charge": 2.03, "centre's_neighbours": [{"atoms": "Si4–N2", "group": "N(C)(C), which leaves", "length_ang": 1.702, "bond_order": 0.79, "charge": -0.72, "hydrogen_bonds_accepted": 1}, {"atoms": "Si4–F5", "group": "F", "length_ang": 1.623, "bond_order": 0.61, "charge": -0.6, "hydrogen_bonds_accepted": 0, "angle_from_the_leaving_atom": 104}, {"atoms": "Si4–F6", "group": "F", "length_ang": 1.598, "bond_order": 0.65, "charge": -0.57, "hydrogen_bonds_accepted": 0, "angle_from_the_leaving_atom": 118}, {"atoms": "Si4–F7", "group": "F", "length_ang": 1.601, "bond_order": 0.65, "charge": -0.57, "hydrogen_bonds_accepted": 0, "angle_from_the_leaving_atom": 119}, {"atoms": "Si4–F8", "group": "F", "length_ang": 2.375, "bond_order": 0.16, "charge": -0.6, "hydrogen_bonds_accepted": 1, "angle_from_the_leaving_atom": 86}], "other_changing_bonds": [{"atoms": "F8–H18", "length_ang": 1.145, "bond_order": 0.4}, {"atoms": "O9–H18", "length_ang": 1.203, "bond_order": 0.42}]}, {"point": "intermediate 1", "what": "an adduct", "molecules": "SiC₂H₆NF₄⁻ + H₃O⁺ + 2 H₂O", "free_energy_at_25_C_kJ_per_mol": {"ωB97M-V": 15.4, "PBE0-D3(BJ)": 16.3, "r²SCAN-D4": 5.7, "LC-ωPBE-D3(BJ)": 15.7, "CCSD(T)": 24.5, "ωB97M-V in C-PCM": 28.0}, "energy_without_thermal_terms_by_ωB97M-V_kJ_per_mol": -47.8, "centre": "Si4", "centre's_charge": 1.99, "centre's_neighbours": [{"atoms": "Si4–N2", "group": "N(C)(C), which leaves", "length_ang": 1.751, "bond_order": 0.71, "charge": -0.7, "hydrogen_bonds_accepted": 1}, {"atoms": "Si4–F5", "group": "F", "length_ang": 1.685, "bond_order": 0.53, "charge": -0.64, "hydrogen_bonds_accepted": 0, "angle_from_the_leaving_atom": 94}, {"atoms": "Si4–F6", "group": "F", "length_ang": 1.648, "bond_order": 0.59, "charge": -0.61, "hydrogen_bonds_accepted": 0, "angle_from_the_leaving_atom": 119}, {"atoms": "Si4–F7", "group": "F", "length_ang": 1.645, "bond_order": 0.59, "charge": -0.6, "hydrogen_bonds_accepted": 0, "angle_from_the_leaving_atom": 123}, {"atoms": "Si4–F8", "group": "F", "length_ang": 1.72, "bond_order": 0.48, "charge": -0.61, "hydrogen_bonds_accepted": 1, "angle_from_the_leaving_atom": 93}]}, {"point": "saddle 2", "what": "Between the two ends of its descents, H20 moves from O9 to N2 and H24 moves from O11 to O9.", "unstable_mode_per_cm": "606i", "that_mode_mostly_changes": ["O9–H24", "O11–H24"], "free_energy_at_25_C_kJ_per_mol": {"ωB97M-V": 9.3, "PBE0-D3(BJ)": 9.3, "r²SCAN-D4": -2.5, "LC-ωPBE-D3(BJ)": 8.8, "CCSD(T)": 17.8, "ωB97M-V in C-PCM": 19.4}, "energy_without_thermal_terms_by_ωB97M-V_kJ_per_mol": -41.3, "note": "By ωB97M-V, with the thermal terms, it lies under a neighbouring minimum, and so is no barrier from that side.", "centre": "Si4", "centre's_charge": 2.0, "centre's_neighbours": [{"atoms": "Si4–N2", "group": "N(C)(C), which leaves", "length_ang": 1.765, "bond_order": 0.67, "charge": -0.69, "hydrogen_bonds_accepted": 1}, {"atoms": "Si4–F5", "group": "F", "length_ang": 1.642, "bond_order": 0.6, "charge": -0.6, "hydrogen_bonds_accepted": 0, "angle_from_the_leaving_atom": 121}, {"atoms": "Si4–F6", "group": "F", "length_ang": 1.643, "bond_order": 0.6, "charge": -0.6, "hydrogen_bonds_accepted": 0, "angle_from_the_leaving_atom": 118}, {"atoms": "Si4–F7", "group": "F", "length_ang": 1.684, "bond_order": 0.53, "charge": -0.64, "hydrogen_bonds_accepted": 0, "angle_from_the_leaving_atom": 96}, {"atoms": "Si4–F8", "group": "F", "length_ang": 1.725, "bond_order": 0.48, "charge": -0.62, "hydrogen_bonds_accepted": 1, "angle_from_the_leaving_atom": 92}], "other_changing_bonds": [{"atoms": "N2–H20", "length_ang": 1.609, "bond_order": 0.18}, {"atoms": "O9–H20", "length_ang": 1.046, "bond_order": 0.65}, {"atoms": "O9–H24", "length_ang": 1.214, "bond_order": 0.42}, {"atoms": "O11–H24", "length_ang": 1.205, "bond_order": 0.42}]}, {"point": "intermediate 2", "what": "an adduct", "molecules": "SiC₂H₇NF₄ + 3 H₂O", "free_energy_at_25_C_kJ_per_mol": {"ωB97M-V": -65.8, "PBE0-D3(BJ)": -55.6, "r²SCAN-D4": -66.4, "LC-ωPBE-D3(BJ)": -61.3, "CCSD(T)": -68.5, "ωB97M-V in C-PCM": -62.6}, "energy_without_thermal_terms_by_ωB97M-V_kJ_per_mol": -128.2, "centre": "Si4", "centre's_charge": 2.05, "centre's_neighbours": [{"atoms": "Si4–N2", "group": "NH(C)(C), which leaves", "length_ang": 1.926, "bond_order": 0.47, "charge": -0.5, "hydrogen_bonds_accepted": 0}, {"atoms": "Si4–F5", "group": "F", "length_ang": 1.62, "bond_order": 0.61, "charge": -0.59, "hydrogen_bonds_accepted": 0, "angle_from_the_leaving_atom": 89}, {"atoms": "Si4–F6", "group": "F", "length_ang": 1.62, "bond_order": 0.61, "charge": -0.59, "hydrogen_bonds_accepted": 0, "angle_from_the_leaving_atom": 89}, {"atoms": "Si4–F7", "group": "F", "length_ang": 1.62, "bond_order": 0.61, "charge": -0.59, "hydrogen_bonds_accepted": 0, "angle_from_the_leaving_atom": 90}, {"atoms": "Si4–F8", "group": "F", "length_ang": 1.676, "bond_order": 0.55, "charge": -0.6, "hydrogen_bonds_accepted": 1, "angle_from_the_leaving_atom": 179}]}, {"point": "saddle 3", "what": "Between the two ends of its descents, Si4–O11 forms.", "unstable_mode_per_cm": "91i", "that_mode_mostly_changes": ["Si4–O11"], "free_energy_at_25_C_kJ_per_mol": {"ωB97M-V": -53.0, "PBE0-D3(BJ)": -39.4, "r²SCAN-D4": -52.4, "LC-ωPBE-D3(BJ)": -45.6, "CCSD(T)": -53.7, "ωB97M-V in C-PCM": -50.3}, "energy_without_thermal_terms_by_ωB97M-V_kJ_per_mol": -116.4, "centre": "Si4", "centre's_charge": 2.03, "centre's_neighbours": [{"atoms": "Si4–N2", "group": "NH(C)(C), which leaves", "length_ang": 1.938, "bond_order": 0.47, "charge": -0.49, "hydrogen_bonds_accepted": 0}, {"atoms": "Si4–F5", "group": "F", "length_ang": 1.626, "bond_order": 0.6, "charge": -0.59, "hydrogen_bonds_accepted": 0, "angle_from_the_leaving_atom": 88}, {"atoms": "Si4–F6", "group": "F", "length_ang": 1.627, "bond_order": 0.6, "charge": -0.59, "hydrogen_bonds_accepted": 0, "angle_from_the_leaving_atom": 88}, {"atoms": "Si4–F7", "group": "F", "length_ang": 1.679, "bond_order": 0.55, "charge": -0.59, "hydrogen_bonds_accepted": 1, "angle_from_the_leaving_atom": 173}, {"atoms": "Si4–F8", "group": "F", "length_ang": 1.618, "bond_order": 0.6, "charge": -0.59, "hydrogen_bonds_accepted": 0, "angle_from_the_leaving_atom": 92}, {"atoms": "Si4–O11", "group": "OH₂", "length_ang": 2.923, "bond_order": 0.06, "charge": -0.81, "hydrogen_bonds_accepted": 1, "angle_from_the_leaving_atom": 71}]}, {"point": "intermediate 3", "what": "an adduct", "molecules": "SiC₂H₉NOF₄ + 2 H₂O", "free_energy_at_25_C_kJ_per_mol": {"ωB97M-V": -84.9, "PBE0-D3(BJ)": -70.2, "r²SCAN-D4": -86.7, "LC-ωPBE-D3(BJ)": -81.0, "CCSD(T)": -81.0, "ωB97M-V in C-PCM": -78.4}, "energy_without_thermal_terms_by_ωB97M-V_kJ_per_mol": -162.8, "centre": "Si4", "centre's_charge": 1.97, "centre's_neighbours": [{"atoms": "Si4–N2", "group": "NH(C)(C), which leaves", "length_ang": 1.979, "bond_order": 0.43, "charge": -0.48, "hydrogen_bonds_accepted": 0}, {"atoms": "Si4–F5", "group": "F", "length_ang": 1.671, "bond_order": 0.53, "charge": -0.63, "hydrogen_bonds_accepted": 0, "angle_from_the_leaving_atom": 91}, {"atoms": "Si4–F6", "group": "F", "length_ang": 1.698, "bond_order": 0.52, "charge": -0.6, "hydrogen_bonds_accepted": 1, "angle_from_the_leaving_atom": 174}, {"atoms": "Si4–F7", "group": "F", "length_ang": 1.665, "bond_order": 0.55, "charge": -0.62, "hydrogen_bonds_accepted": 0, "angle_from_the_leaving_atom": 92}, {"atoms": "Si4–F8", "group": "F", "length_ang": 1.677, "bond_order": 0.52, "charge": -0.64, "hydrogen_bonds_accepted": 0, "angle_from_the_leaving_atom": 86}, {"atoms": "Si4–O11", "group": "OH₂", "length_ang": 1.883, "bond_order": 0.4, "charge": -0.7, "hydrogen_bonds_accepted": 0, "angle_from_the_leaving_atom": 85}]}, {"point": "held point 1", "what": "No clearly lower saddle was found for this part, in which Si4–N2 breaks. So B3LYP-D4 held that bond at a series of lengths, and relaxed each structure from its neighbour, starting from an arrangement that the learned potential had searched for. This is that scan's highest point.", "scan's_lengths_ang": [1.98, 2.01, 2.15, 2.3, 2.46, 2.62, 2.79, 2.87, 2.98], "scan's_B3LYP-D4_energies_above_a_minimum_with_the_bond_whole_kJ_per_mol": [2.1, 1.9, 7.1, 19.1, 33.2, 46.4, 58.1, 62.4, 79.3], "free_energy_at_25_C_kJ_per_mol": {"ωB97M-V": -22.1, "PBE0-D3(BJ)": -14.5, "r²SCAN-D4": -30.6, "LC-ωPBE-D3(BJ)": -16.4, "CCSD(T)": -17.5, "ωB97M-V in C-PCM": -19.8}, "energy_without_thermal_terms_by_ωB97M-V_kJ_per_mol": -83.9, "centre": "Si4", "centre's_charge": 2.06, "centre's_neighbours": [{"atoms": "Si4–N2", "group": "NH(C)(C), which leaves", "length_ang": 2.982, "bond_order": 0.04, "charge": -0.5, "hydrogen_bonds_accepted": 1}, {"atoms": "Si4–F5", "group": "F", "length_ang": 1.63, "bond_order": 0.59, "charge": -0.6, "hydrogen_bonds_accepted": 0, "angle_from_the_leaving_atom": 73}, {"atoms": "Si4–F6", "group": "F", "length_ang": 1.616, "bond_order": 0.61, "charge": -0.6, "hydrogen_bonds_accepted": 0, "angle_from_the_leaving_atom": 173}, {"atoms": "Si4–F7", "group": "F", "length_ang": 1.66, "bond_order": 0.56, "charge": -0.61, "hydrogen_bonds_accepted": 0, "angle_from_the_leaving_atom": 76}, {"atoms": "Si4–F8", "group": "F", "length_ang": 1.635, "bond_order": 0.59, "charge": -0.6, "hydrogen_bonds_accepted": 0, "angle_from_the_leaving_atom": 71}, {"atoms": "Si4–O11", "group": "OH₂", "length_ang": 1.813, "bond_order": 0.48, "charge": -0.73, "hydrogen_bonds_accepted": 0, "angle_from_the_leaving_atom": 94}]}, {"point": "the products' complex", "molecules": "SiHOF₄⁻ + C₂H₈N⁺ + 2 H₂O", "free_energy_at_25_C_kJ_per_mol": {"ωB97M-V": -118.7, "PBE0-D3(BJ)": -111.8, "r²SCAN-D4": -120.7, "LC-ωPBE-D3(BJ)": -116.8, "CCSD(T)": -119.3, "ωB97M-V in C-PCM": -115.9}, "energy_without_thermal_terms_by_ωB97M-V_kJ_per_mol": -186.2, "centre": "Si4", "centre's_charge": 2.05, "centre's_neighbours": [{"atoms": "Si4–N2", "group": "NH₂(C)(C), which leaves", "length_ang": 3.938, "bond_order": 0, "charge": -0.33, "hydrogen_bonds_accepted": 0}, {"atoms": "Si4–F5", "group": "F", "length_ang": 1.707, "bond_order": 0.49, "charge": -0.62, "hydrogen_bonds_accepted": 1}, {"atoms": "Si4–F6", "group": "F", "length_ang": 1.634, "bond_order": 0.6, "charge": -0.6, "hydrogen_bonds_accepted": 0}, {"atoms": "Si4–F7", "group": "F", "length_ang": 1.688, "bond_order": 0.53, "charge": -0.65, "hydrogen_bonds_accepted": 0}, {"atoms": "Si4–F8", "group": "F", "length_ang": 1.633, "bond_order": 0.6, "charge": -0.6, "hydrogen_bonds_accepted": 0}, {"atoms": "Si4–O11", "group": "OH", "length_ang": 1.664, "bond_order": 0.7, "charge": -0.89, "hydrogen_bonds_accepted": 1}]}], "barrier": {"at_25_C_kJ_per_mol": {"ωB97M-V": 62.8, "PBE0-D3(BJ)": 55.6, "r²SCAN-D4": 56.1, "LC-ωPBE-D3(BJ)": 64.6, "CCSD(T)": 63.4, "ωB97M-V in C-PCM": 58.7}, "range_over_the_methods_kJ_per_mol": 9.0, "that_range_as_percent_of_ωB97M-V's_barrier": 14, "by_ωB97M-V_it_runs": "from intermediate 3 to held point 1", "its_parts_by_ωB97M-V_kJ_per_mol": {"energy_in_a_vacuum": 49.5, "the_continuum": 29.4, "zero_point_energy": -10.7, "thermal_enthalpy": 2.0, "minus_T_times_entropy": -7.3}, "the_same_rise_by_the_structures'_B3LYP-D4_kJ_per_mol": 63.2}, "rates": [{"celsius": 25, "barrier_by_ωB97M-V_kJ_per_mol": 62.8, "log10_of_the_rate_per_second_with_1_mol_per_L_of_etchant": {"ωB97M-V": 1.8, "PBE0-D3(BJ)": 3.0, "r²SCAN-D4": 3.0, "LC-ωPBE-D3(BJ)": 1.5, "CCSD(T)": 1.7, "ωB97M-V in C-PCM": 2.5}}, {"celsius": 80, "barrier_by_ωB97M-V_kJ_per_mol": 62.1, "log10_of_the_rate_per_second_with_1_mol_per_L_of_etchant": {"ωB97M-V": 3.7, "PBE0-D3(BJ)": 3.8, "r²SCAN-D4": 4.7, "LC-ωPBE-D3(BJ)": 3.4, "CCSD(T)": 3.3, "ωB97M-V in C-PCM": 3.6}}], "another_path": {"mechanism": "associative: the centre takes a new group, and the bond breaks afterwards", "points": ["the reactants' complex", {"point": "saddle 4", "what": "Between the two ends of its descents, Si4–O9 forms, H18 moves from F8 to O10, H20 moves from O9 to F8 and H22 moves from O10 to N2.", "unstable_mode_per_cm": "120i", "that_mode_mostly_changes": ["Si4–O9"], "free_energy_at_25_C_kJ_per_mol": {"ωB97M-V": 47.2, "PBE0-D3(BJ)": 51.3, "r²SCAN-D4": 44.2, "LC-ωPBE-D3(BJ)": 50.4, "CCSD(T)": 54.7, "ωB97M-V in C-PCM": 52.3}, "energy_without_thermal_terms_by_ωB97M-V_kJ_per_mol": -6.6, "centre": "Si4", "centre's_charge": 2.02, "centre's_neighbours": [{"atoms": "Si4–N2", "group": "N(C)(C), which leaves", "length_ang": 1.71, "bond_order": 0.76, "charge": -0.72, "hydrogen_bonds_accepted": 1}, {"atoms": "Si4–F5", "group": "F", "length_ang": 1.63, "bond_order": 0.6, "charge": -0.6, "hydrogen_bonds_accepted": 0, "angle_from_the_leaving_atom": 104}, {"atoms": "Si4–F6", "group": "F", "length_ang": 1.603, "bond_order": 0.64, "charge": -0.57, "hydrogen_bonds_accepted": 0, "angle_from_the_leaving_atom": 120}, {"atoms": "Si4–F7", "group": "F", "length_ang": 1.604, "bond_order": 0.64, "charge": -0.57, "hydrogen_bonds_accepted": 0, "angle_from_the_leaving_atom": 118}, {"atoms": "Si4–O9", "group": "OH₂", "length_ang": 2.328, "bond_order": 0.21, "charge": -0.74, "hydrogen_bonds_accepted": 0, "angle_from_the_leaving_atom": 86}], "other_changing_bonds": [{"atoms": "F8–H18", "length_ang": 1.068, "bond_order": 0.48}, {"atoms": "O10–H18", "length_ang": 1.303, "bond_order": 0.34}]}, {"point": "intermediate 4", "what": "an adduct", "molecules": "SiC₂H₈NOF₃ + HF + 2 H₂O", "free_energy_at_25_C_kJ_per_mol": {"ωB97M-V": -50.0, "PBE0-D3(BJ)": -45.5, "r²SCAN-D4": -54.2, "LC-ωPBE-D3(BJ)": -50.4, "CCSD(T)": -49.2, "ωB97M-V in C-PCM": -47.0}, "energy_without_thermal_terms_by_ωB97M-V_kJ_per_mol": -115.3, "centre": "Si4", "centre's_charge": 2.0, "centre's_neighbours": [{"atoms": "Si4–N2", "group": "NH(C)(C), which leaves", "length_ang": 1.978, "bond_order": 0.42, "charge": -0.48, "hydrogen_bonds_accepted": 0}, {"atoms": "Si4–F5", "group": "F", "length_ang": 1.628, "bond_order": 0.59, "charge": -0.6, "hydrogen_bonds_accepted": 0, "angle_from_the_leaving_atom": 88}, {"atoms": "Si4–F6", "group": "F", "length_ang": 1.63, "bond_order": 0.6, "charge": -0.59, "hydrogen_bonds_accepted": 0, "angle_from_the_leaving_atom": 87}, {"atoms": "Si4–F7", "group": "F", "length_ang": 1.674, "bond_order": 0.56, "charge": -0.63, "hydrogen_bonds_accepted": 0, "angle_from_the_leaving_atom": 177}, {"atoms": "Si4–O11", "group": "OH", "length_ang": 1.641, "bond_order": 0.74, "charge": -0.9, "hydrogen_bonds_accepted": 1, "angle_from_the_leaving_atom": 88}]}, {"point": "saddle 5", "what": "Between the two ends of its descents, Si4–F8 forms, H18 moves from F8 to O11, H19 moves from O11 to O9 and H20 moves from O9 to O10.", "unstable_mode_per_cm": "59i", "that_mode_mostly_changes": ["Si4–F8"], "free_energy_at_25_C_kJ_per_mol": {"ωB97M-V": -18.6, "PBE0-D3(BJ)": -8.6, "r²SCAN-D4": -23.0, "LC-ωPBE-D3(BJ)": -15.4, "CCSD(T)": -13.7, "ωB97M-V in C-PCM": -14.3}, "energy_without_thermal_terms_by_ωB97M-V_kJ_per_mol": -91.8, "centre": "Si4", "centre's_charge": 1.98, "centre's_neighbours": [{"atoms": "Si4–N2", "group": "NH(C)(C), which leaves", "length_ang": 1.938, "bond_order": 0.49, "charge": -0.48, "hydrogen_bonds_accepted": 0}, {"atoms": "Si4–F5", "group": "F", "length_ang": 1.628, "bond_order": 0.59, "charge": -0.6, "hydrogen_bonds_accepted": 0, "angle_from_the_leaving_atom": 102}, {"atoms": "Si4–F6", "group": "F", "length_ang": 1.656, "bond_order": 0.55, "charge": -0.62, "hydrogen_bonds_accepted": 0, "angle_from_the_leaving_atom": 88}, {"atoms": "Si4–F7", "group": "F", "length_ang": 1.677, "bond_order": 0.53, "charge": -0.63, "hydrogen_bonds_accepted": 0, "angle_from_the_leaving_atom": 84}, {"atoms": "Si4–F8", "group": "FH", "length_ang": 2.767, "bond_order": 0.06, "charge": -0.57, "hydrogen_bonds_accepted": 0, "angle_from_the_leaving_atom": 69}, {"atoms": "Si4–O10", "group": "OH", "length_ang": 1.678, "bond_order": 0.71, "charge": -0.86, "hydrogen_bonds_accepted": 1, "angle_from_the_leaving_atom": 149}], "other_changing_bonds": [{"atoms": "F8–H18", "length_ang": 1.024, "bond_order": 0.54}, {"atoms": "O11–H18", "length_ang": 1.389, "bond_order": 0.28}]}, "intermediate 3", "held point 1", "the products' complex"], "barrier_at_25_C_kJ_per_mol": {"ωB97M-V": 62.8, "PBE0-D3(BJ)": 55.6, "r²SCAN-D4": 56.1, "LC-ωPBE-D3(BJ)": 64.6, "CCSD(T)": 63.4, "ωB97M-V in C-PCM": 58.7}}, "other_minima": [{"point": "intermediate 5", "what": "an adduct", "molecules": "SiC₂H₈NOF₄⁻ + H₃O⁺ + H₂O", "free_energy_at_25_C_kJ_per_mol": {"ωB97M-V": -44.1, "PBE0-D3(BJ)": -30.1, "r²SCAN-D4": -49.6, "LC-ωPBE-D3(BJ)": -40.7, "CCSD(T)": -34.2, "ωB97M-V in C-PCM": -25.1}, "energy_without_thermal_terms_by_ωB97M-V_kJ_per_mol": -120.9, "centre": "Si4", "centre's_charge": 1.94, "centre's_neighbours": [{"atoms": "Si4–N2", "group": "NH(C)(C), which leaves", "length_ang": 1.999, "bond_order": 0.41, "charge": -0.47, "hydrogen_bonds_accepted": 0}, {"atoms": "Si4–F5", "group": "F", "length_ang": 1.752, "bond_order": 0.46, "charge": -0.58, "hydrogen_bonds_accepted": 1, "angle_from_the_leaving_atom": 171}, {"atoms": "Si4–F6", "group": "F", "length_ang": 1.683, "bond_order": 0.51, "charge": -0.64, "hydrogen_bonds_accepted": 0, "angle_from_the_leaving_atom": 92}, {"atoms": "Si4–F7", "group": "F", "length_ang": 1.744, "bond_order": 0.47, "charge": -0.61, "hydrogen_bonds_accepted": 1, "angle_from_the_leaving_atom": 84}, {"atoms": "Si4–F8", "group": "F", "length_ang": 1.698, "bond_order": 0.51, "charge": -0.65, "hydrogen_bonds_accepted": 0, "angle_from_the_leaving_atom": 87}, {"atoms": "Si4–O11", "group": "OH", "length_ang": 1.713, "bond_order": 0.63, "charge": -0.95, "hydrogen_bonds_accepted": 0, "angle_from_the_leaving_atom": 95}]}], "ways_into_side_wells": [{"from": "intermediate 4", "to": "intermediate 5", "point": "saddle 6", "what": "Between the two ends of its descents, Si4–F8 forms and H24 moves from F8 to O10.", "unstable_mode_per_cm": "52i", "that_mode_mostly_changes": ["Si4–F8"], "free_energy_at_25_C_kJ_per_mol": {"ωB97M-V": -19.4, "PBE0-D3(BJ)": -7.6, "r²SCAN-D4": -22.0, "LC-ωPBE-D3(BJ)": -15.4, "CCSD(T)": -14.2, "ωB97M-V in C-PCM": -12.1}, "energy_without_thermal_terms_by_ωB97M-V_kJ_per_mol": -87.5, "centre": "Si4", "centre's_charge": 1.97, "centre's_neighbours": [{"atoms": "Si4–N2", "group": "NH(C)(C), which leaves", "length_ang": 1.942, "bond_order": 0.47, "charge": -0.48, "hydrogen_bonds_accepted": 0}, {"atoms": "Si4–F5", "group": "F", "length_ang": 1.681, "bond_order": 0.53, "charge": -0.59, "hydrogen_bonds_accepted": 1, "angle_from_the_leaving_atom": 88}, {"atoms": "Si4–F6", "group": "F", "length_ang": 1.663, "bond_order": 0.54, "charge": -0.62, "hydrogen_bonds_accepted": 0, "angle_from_the_leaving_atom": 85}, {"atoms": "Si4–F7", "group": "F", "length_ang": 1.649, "bond_order": 0.59, "charge": -0.6, "hydrogen_bonds_accepted": 0, "angle_from_the_leaving_atom": 146}, {"atoms": "Si4–F8", "group": "FH", "length_ang": 2.664, "bond_order": 0.08, "charge": -0.56, "hydrogen_bonds_accepted": 0, "angle_from_the_leaving_atom": 70}, {"atoms": "Si4–O11", "group": "OH", "length_ang": 1.651, "bond_order": 0.72, "charge": -0.92, "hydrogen_bonds_accepted": 0, "angle_from_the_leaving_atom": 106}], "other_changing_bonds": [{"atoms": "F8–H24", "length_ang": 1.026, "bond_order": 0.53}, {"atoms": "O10–H24", "length_ang": 1.382, "bond_order": 0.28}]}], "net_reaction": {"about": "That bond's reaction with the neutral reagent, between separate molecules in the continuum with no explicit water, each at 1 mol/L but for water, which is pure. Against eight measured equilibria, ωB97M-V's net reactions are 28 kJ/mol (109%) too favourable for the four in which HF replaces a borate's OH, and 6 (47%) off on average for the rest. Against the NBS tables (Wagman et al., J. Phys. Chem. Ref. Data 11, Suppl. 2, 1982), ωB97M-V in SMD hydrates a lone HF 14 kJ/mol (43%) too weakly, and a water 4 kJ/mol (16%) too strongly, which by itself makes the side with HF too high.", "smiles": "CN(C)[Si](F)(F)F + F >> CNC + F[Si](F)(F)F", "free_energy_at_25_C_kJ_per_mol": {"ωB97M-V": -59.7, "PBE0-D3(BJ)": -57.3, "r²SCAN-D4": -66.9, "LC-ωPBE-D3(BJ)": -52.9, "CCSD(T)": -63.5, "ωB97M-V in C-PCM": -52.4}, "energy_without_thermal_terms_by_ωB97M-V_kJ_per_mol": -56.6}, "other_saddles_or_held_points": {"about": "These are the structures' own B3LYP-D4 energies, with no thermal terms, above the reactants' complex. None is on the paths above.", "list": [{"between": ["the products' complex", "intermediate 5"], "is_a_saddle": true, "energy_kJ_per_mol": -20.4, "changing_bonds_ang": ["N–Si 3.32", "N–H 3.19"]}, {"between": ["intermediate 4", "an adduct"], "is_a_saddle": true, "energy_kJ_per_mol": 2.5, "changing_bonds_ang": ["F–H 1.07", "F–H 1.62", "O–H 1.25", "O–H 1.17", "O–H 1.30", "O–H 1.02"]}, {"between": ["the reactants' complex", "an adduct"], "is_a_saddle": true, "energy_kJ_per_mol": 14.6, "changing_bonds_ang": ["Si–O 2.36"]}]}, "starts_in_the_search": 7857, "doubts": ["Some of these results are doubtful; see the notes after them."], "series": ["SiF₃ bound to N, in which what changes is the group that leaves", "SiF₃–N(CH₃)₂ with each etchant"], "structures_ang": {"the separate cluster": ["C -0.325 1.297 -0.690", "N -0.006 0.086 0.069", "C 1.265 0.148 0.796", "Si -0.873 -1.321 -0.084", "F -0.450 -2.320 -1.263", "F -0.768 -2.225 1.226", "F -2.416 -1.037 -0.366", "H -1.297 1.203 -1.193", "H 0.445 1.496 -1.456", "H -0.371 2.165 -0.011", "H 1.251 0.993 1.505", "H 1.438 -0.775 1.367", "H 2.110 0.291 0.101"], "the reactants' complex": ["C 2.400 -1.109 -0.824", "N 1.411 -0.015 -0.821", "C 0.940 0.352 -2.170", "Si 1.448 1.147 0.388", "F 0.089 1.971 0.417", "F 2.596 2.251 0.297", "F 1.647 0.472 1.814", "F -2.744 -0.006 -0.917", "O -1.027 -1.444 -0.044", "O -2.991 1.252 1.551", "O -1.395 -0.769 2.536", "H 3.301 -0.832 -1.397", "H 1.951 -2.001 -1.286", "H 2.696 -1.365 0.203", "H 0.191 1.154 -2.113", "H 1.776 0.687 -2.807", "H 0.470 -0.526 -2.640", "H -1.998 -0.635 -0.573", "H -0.166 -1.041 -0.297", "H -1.097 -1.293 0.940", "H -3.032 0.899 0.637", "H -3.907 1.235 1.868", "H -1.963 0.007 2.306", "H -0.595 -0.392 2.932"], "saddle 1": ["C 0.973 1.774 -1.669", "N 0.688 0.385 -1.252", "C 1.893 -0.461 -1.330", "Si -0.865 -0.237 -1.564", "F -1.523 0.820 -2.605", "F -0.990 -1.573 -2.431", "F -1.979 -0.127 -0.419", "F -0.292 -1.969 -0.043", "O -0.321 -1.277 2.199", "O -2.887 -0.863 2.827", "O 0.787 1.037 1.575", "H 1.248 1.832 -2.737", "H 0.108 2.425 -1.489", "H 1.816 2.157 -1.073", "H 2.667 -0.060 -0.656", "H 2.301 -0.469 -2.356", "H 1.664 -1.486 -1.026", "H -0.322 -1.657 1.058", "H 0.120 -0.379 2.130", "H -1.269 -1.105 2.467", "H -3.256 -0.160 2.269", "H -3.039 -0.562 3.737", "H 1.730 1.136 1.774", "H 0.747 0.817 0.613"], "intermediate 1": ["C -0.346 0.738 1.547", "N -1.110 -0.022 0.542", "C -2.124 -0.853 1.216", "Si -1.405 0.616 -1.062", "F -2.496 -0.601 -1.474", "F -0.448 0.126 -2.312", "F -2.571 1.734 -1.369", "F -0.310 1.925 -0.852", "O 0.787 -1.955 0.028", "O 2.735 -0.860 -1.041", "O 2.351 1.633 -1.090", "H -0.946 1.550 1.998", "H 0.562 1.173 1.118", "H -0.044 0.055 2.357", "H -2.621 -1.523 0.508", "H -2.892 -0.233 1.715", "H -1.636 -1.466 1.991", "H 1.385 1.795 -0.991", "H 1.023 -2.308 0.901", "H 0.077 -1.256 0.194", "H 1.893 -1.339 -0.574", "H 2.788 -1.169 -1.963", "H 2.579 0.174 -1.060", "H 2.769 2.066 -0.328"], "saddle 2": ["C -1.914 0.347 1.264", "N -1.265 -0.574 0.307", "C -2.280 -1.211 -0.552", "Si 0.093 -1.532 0.901", "F 0.079 -2.163 2.416", "F 1.405 -1.678 -0.076", "F -0.472 -3.002 0.306", "F 0.854 -0.138 1.576", "O -0.238 1.219 -1.360", "O 3.872 1.090 -1.459", "O 1.726 1.789 -0.081", "H -2.512 1.089 0.711", "H -1.165 0.880 1.859", "H -2.593 -0.195 1.948", "H -1.804 -1.794 -1.349", "H -2.894 -0.424 -1.019", "H -2.952 -1.876 0.019", "H 1.599 1.137 0.648", "H -0.876 1.951 -1.395", "H -0.643 0.492 -0.726", "H 4.705 1.383 -1.056", "H 3.959 0.125 -1.534", "H 2.555 1.511 -0.577", "H 0.762 1.577 -0.772"], "intermediate 2": ["C -0.320 0.156 -2.550", "N -0.310 -0.623 -1.281", "C -0.666 -2.045 -1.543", "Si 1.274 -0.386 -0.212", "F 0.584 -1.294 0.939", "F 0.998 1.210 -0.228", "F 2.156 -1.078 -1.381", "F 2.638 -0.167 0.738", "O -0.852 0.913 2.880", "O -2.217 0.544 0.525", "O 1.894 1.297 3.046", "H -1.297 0.037 -3.037", "H 0.466 -0.221 -3.217", "H -0.146 1.216 -2.334", "H -1.639 -2.084 -2.053", "H 0.099 -2.500 -2.185", "H -0.728 -2.592 -0.596", "H 2.304 0.832 2.292", "H -1.251 1.555 3.486", "H -1.718 0.729 1.359", "H -2.471 1.416 0.188", "H -1.066 -0.227 -0.682", "H 0.119 1.088 2.921", "H 2.148 2.225 2.929"], "saddle 3": ["C -1.076 -1.310 2.428", "N -0.321 -0.329 1.597", "C 0.642 0.423 2.452", "Si 0.438 -1.055 -0.033", "F -0.979 -1.807 -0.300", "F 1.137 0.392 -0.286", "F 0.960 -1.547 -1.550", "F 1.439 -2.029 0.784", "O 1.358 0.210 -3.685", "O -0.370 2.187 -2.849", "O -1.592 0.932 -0.723", "H -0.387 -2.090 2.777", "H -1.506 -0.790 3.295", "H -1.876 -1.761 1.834", "H 1.420 -0.265 2.807", "H 0.105 0.841 3.315", "H 1.099 1.232 1.875", "H 0.299 1.532 -3.167", "H 2.290 0.477 -3.709", "H 0.146 2.952 -2.556", "H -1.174 1.410 -1.480", "H 1.300 -0.432 -2.951", "H -2.352 0.473 -1.107", "H -1.001 0.353 1.232"], "intermediate 3": ["C -1.668 2.105 0.516", "N -1.471 0.636 0.406", "C -2.785 -0.053 0.311", "Si -0.113 0.014 -0.891", "F -0.026 1.535 -1.579", "F 1.158 -0.540 -1.870", "F -1.279 -0.500 -1.962", "F -0.108 -1.422 -0.026", "O 2.853 -1.006 1.313", "O 2.906 -2.462 -0.973", "O 1.140 0.637 0.369", "H -2.125 2.479 -0.407", "H -0.702 2.598 0.671", "H -2.330 2.320 1.366", "H -3.395 0.206 1.189", "H -2.631 -1.137 0.278", "H -3.300 0.272 -0.600", "H -1.063 0.339 1.298", "H 2.965 -1.636 0.554", "H 1.810 -0.032 0.776", "H 2.299 -1.833 -1.416", "H 2.503 -1.538 2.046", "H 1.630 1.433 0.106", "H 3.734 -2.413 -1.475"], "held point 1": ["C 1.968 0.912 1.031", "N 0.997 1.184 -0.037", "C 1.570 1.972 -1.137", "Si -1.851 0.301 0.010", "F -1.483 0.682 -1.532", "F -3.432 -0.009 0.127", "F -1.938 1.914 0.392", "F -1.180 -0.012 1.468", "O 0.945 -1.296 -1.198", "O -1.806 -3.275 1.312", "O -1.471 -1.408 -0.463", "H 1.474 0.367 1.847", "H 2.414 1.838 1.440", "H 2.783 0.284 0.638", "H 0.788 2.191 -1.877", "H 2.364 1.392 -1.633", "H 2.009 2.925 -0.787", "H 0.249 1.744 0.372", "H 1.070 -1.183 -2.153", "H -0.517 -1.510 -0.843", "H -1.580 -2.973 2.207", "H 0.964 -0.366 -0.805", "H -1.604 -2.121 0.249", "H -2.735 -3.553 1.371"], "the products' complex": ["C 2.521 0.793 0.071", "N 1.131 0.469 0.468", "C 0.559 1.369 1.496", "Si -2.205 0.642 -1.619", "F -1.987 -0.148 -0.122", "F -3.086 -0.633 -2.138", "F -2.449 1.421 -3.096", "F -3.016 1.830 -0.847", "O -1.398 -2.780 0.315", "O 1.071 -2.211 1.359", "O -0.550 0.682 -1.789", "H 3.171 0.727 0.953", "H 2.551 1.811 -0.340", "H 2.848 0.072 -0.689", "H 0.545 2.395 1.108", "H 1.178 1.319 2.401", "H -0.463 1.040 1.721", "H 0.187 -2.496 1.017", "H -1.666 -1.865 0.090", "H 1.100 -0.518 0.820", "H 1.008 -2.292 2.322", "H -1.350 -3.244 -0.535", "H -0.222 1.119 -2.588", "H 0.523 0.497 -0.379"], "saddle 4": ["C -0.375 0.109 -1.967", "N -0.130 0.790 -0.678", "C 0.833 1.897 -0.826", "Si -1.452 0.911 0.401", "F -2.751 0.704 -0.562", "F -1.858 2.342 0.999", "F -1.742 -0.337 1.367", "F 1.561 -0.973 2.648", "O 0.150 1.271 2.051", "O 1.483 -1.301 0.303", "O -0.109 -3.365 -0.411", "H 0.589 -0.230 -2.376", "H -0.850 0.781 -2.702", "H -1.014 -0.773 -1.829", "H 0.471 2.642 -1.556", "H 1.794 1.498 -1.189", "H 1.005 2.394 0.134", "H 1.545 -1.173 1.599", "H -0.257 1.656 2.843", "H 0.636 0.475 2.368", "H 0.924 -2.091 0.069", "H 0.945 -0.520 -0.005", "H -0.626 -3.710 0.335", "H -0.773 -2.996 -1.015"], "intermediate 4": ["C -0.651 -1.434 -1.446", "N -0.670 0.055 -1.475", "C -1.374 0.536 -2.695", "Si -1.293 0.872 0.215", "F -1.107 2.326 -0.495", "F -2.712 0.112 -0.046", "F -1.893 1.570 1.613", "F 3.233 -0.467 2.739", "O 0.733 0.527 3.492", "O 2.493 -0.676 0.440", "O -0.003 0.174 0.949", "H -1.683 -1.802 -1.393", "H -0.177 -1.813 -2.362", "H -0.091 -1.779 -0.572", "H -2.433 0.256 -2.631", "H -0.928 0.070 -3.584", "H -1.284 1.626 -2.767", "H 0.307 0.357 -1.562", "H 1.636 0.158 3.408", "H 2.952 -0.051 -0.144", "H 2.964 -0.554 1.761", "H 1.552 -0.362 0.488", "H 0.142 0.335 1.922", "H 0.288 -0.036 4.145"], "saddle 5": ["C -0.549 -1.895 -0.723", "N -0.722 -1.262 0.614", "C -0.841 -2.318 1.666", "Si 0.500 0.146 1.142", "F 1.483 -0.628 2.182", "F 1.386 -0.172 -0.221", "F -0.687 0.524 2.264", "F -1.463 1.133 -0.540", "O 1.791 2.969 -1.251", "O 0.962 1.756 1.033", "O -0.317 1.937 -2.505", "H 0.388 -2.462 -0.738", "H -1.394 -2.576 -0.898", "H -0.528 -1.124 -1.498", "H -1.668 -2.990 1.402", "H -1.037 -1.853 2.637", "H 0.096 -2.887 1.707", "H -0.990 1.458 -1.388", "H 0.534 2.326 -2.147", "H 1.573 2.531 -0.389", "H 2.658 2.618 -1.505", "H 0.502 2.354 1.641", "H -0.052 1.194 -3.071", "H -1.626 -0.779 0.583"], "intermediate 5": ["C -2.005 -0.358 -1.104", "N -1.569 0.652 -0.109", "C -2.689 1.004 0.797", "Si 0.191 0.306 0.775", "F 1.836 0.158 1.357", "F 0.213 -1.291 0.247", "F 0.847 0.777 -0.771", "F 0.183 1.945 1.219", "O 3.547 -1.266 0.166", "O 2.584 -0.763 -2.040", "O -0.497 -0.197 2.260", "H -2.889 0.012 -1.645", "H -1.194 -0.549 -1.815", "H -2.262 -1.290 -0.586", "H -2.999 0.113 1.355", "H -2.366 1.780 1.500", "H -3.539 1.376 0.206", "H -1.356 1.501 -0.642", "H 3.452 -2.211 0.386", "H 3.201 -1.105 -0.853", "H 3.172 -0.234 -2.604", "H 2.887 -0.748 0.734", "H -0.631 0.533 2.878", "H 1.884 -0.144 -1.712"], "saddle 6": ["C 2.561 -1.037 0.853", "N 1.416 -0.476 0.073", "C 1.596 0.990 -0.111", "Si -0.287 -1.141 0.729", "F -0.745 0.457 0.973", "F 0.188 -2.587 0.059", "F -1.854 -1.488 0.351", "F -0.489 -0.574 -1.866", "O -2.915 1.860 0.021", "O -2.316 0.900 -2.401", "O -0.019 -1.564 2.302", "H 2.561 -0.593 1.855", "H 2.459 -2.124 0.930", "H 3.498 -0.787 0.338", "H 0.795 1.384 -0.742", "H 2.569 1.165 -0.592", "H 1.577 1.484 0.867", "H 1.477 -0.888 -0.864", "H -2.607 1.314 -1.538", "H -2.223 1.359 0.498", "H -2.027 1.634 -2.967", "H -3.756 1.530 0.374", "H -0.202 -0.883 2.965", "H -1.256 0.063 -2.106"]}, "notes_on_the_results": {"doubts": ["The highest point of the climb is held point 1, and no saddle, so the barrier is only a rough one."]}, "run_times": ["search by a learned potential (OrbMol-v2) plus a model of solvation (24 atoms): 846 s on 32 vCPUs (AMD EPYC).", "convergence of saddles, with the descents to their ends, by B3LYP-D4 in C-PCM water, in PySCF, 10 runs (24 atoms): 231 to 838 s each on 8 vCPUs (AMD EPYC, Intel Xeon).", "relaxation of the lowest candidates by B3LYP-D4 in C-PCM water, in PySCF, 7 runs (24 atoms): 225 to 509 s each on 8 vCPUs (AMD EPYC, Intel Xeon).", "vibrations by B3LYP-D4 in C-PCM water, in PySCF, 15 runs (24 atoms): 427 to 759 s each on 16 vCPUs (AMD EPYC, Intel Xeon).", "def2-TZVPD single points in PySCF, in four functionals in SMD water, and in ωB97M-V also in C-PCM and a vacuum, 24 runs (2 to 24 atoms): 11 to 1,092 s each on 4 vCPUs (AMD EPYC, Intel Xeon).", "search by a learned potential (OrbMol-v2) plus a model of solvation, 5 runs (11 to 24 atoms): 23 to 1,130 s each on 16 vCPUs (AMD EPYC).", "relaxed scan of a bond by B3LYP-D4 in C-PCM water, in PySCF (24 atoms): 448 s on 8 vCPUs (Intel Xeon).", "relaxation of the lowest candidates by B3LYP-D4 in C-PCM water, in PySCF, 9 runs (2 to 13 atoms): 12 to 117 s each on 4 vCPUs (AMD EPYC, Intel Xeon).", "vibrations by B3LYP-D4 in C-PCM water, in PySCF, 6 runs (2 to 13 atoms): 7 to 306 s each on 4 vCPUs (AMD EPYC, Intel Xeon).", "search by a learned potential (OrbMol-v2) plus a model of solvation, 3 runs (2 to 10 atoms): 11 to 22 s each on 4 vCPUs (AMD EPYC, Intel Xeon)."]}